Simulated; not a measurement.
{"formula": "Bi4Ge3O12", "space_group": "I-43d", "property": "relaxed structure and ground state", "method": {"name": "BLYP", "program": "dft", "in_general": "The crystal is relaxed with density functional theory in a plane-wave PAW code, using BLYP, a GGA functional, with spin. DFT starts from a learned potential's guess (PET-MAD or PET-OMat) where that lies near the starting structure, and from the starting structure too where the guess goes far. A few collinear magnetic orders are tried wherever a moment survives, and the relaxation keeps the starting symmetry unless such an order lowers it. All this is at 0 K, for perfectly ordered crystals, without zero-point energy, spin–orbit coupling, a Hubbard U or long-range dispersion forces.", "caveats": ["Spin–orbit coupling, which is left out, may narrow this gap. In our tests on 266 insulators with bismuth, pooled over methods from PBE and r²SCAN to hybrids and G₀W₀, it took 0.45 eV off the gap in the median, and up to 1.7."]}, "structure": {"cell": {"a": 10.882}, "sites": [["Bi", "16c", 0.0914, 0.0914, 0.0914], ["Ge", "12a", 0.375, 0, 0.25], ["O", "48e", 0.0401, 0.1231, 0.682]], "relaxed_in": "BLYP", "starting_structure": "a measured one from the Crystallography Open Database", "before_relaxation": {"space_group": "I-43d", "cell": {"a": 10.524}, "sites": [["Bi", "16c", 0.0875, 0.0875, 0.0875], ["Ge", "12a", 0.375, 0, 0.25], ["O", "48e", 0.0377, 0.1233, 0.6805]]}}, "values": {"volume_Å3_per_atom": 16.95, "density_g_per_cm3": 6.42, "formation_energy_eV_per_atom": -1.476, "band_gap_eV": 3.42, "least_direct_gap_eV": 3.48, "magnetic_order": "none"}, "measured": ["Measured at an unlisted temperature: a = 10.524 Å (Kristallografiya 35, 361, 1990; COD 1536787). The relaxed volume is 10.6% larger. In the measured cell, the relaxed fractional coordinates put every atom within 0.08 Å of its measured place."], "notes_on_the_results": {"notes": ["Relaxed Bi₄Ge₃O₁₂: space group I-43d, 38 atoms in the primitive cell, 16.95 Å³ per atom, 6.42 g/cm³", "Neighbours: Bi has 6 O (3 at 2.21 and 3 at 2.71 Å) [BiO₃ trigonal pyramid]. Ge has 4 O at 1.79 Å [GeO₄ tetrahedron, angles 105 to 118°]. O has 1 Ge at 1.79 Å and 2 Bi at 2.21 and 2.71 Å. The shortest Bi–Ge distance is 3.67 Å and Bi–Bi 3.98 Å.", "Formation energy: −1.476 eV per atom, from rhombohedral Bi (space group R-3m), Ge (space group Fd-3m) and O₂ molecules.", "Magnetism: no moments survive from a start with parallel spins.", "Band gap (BLYP): 3.42 eV, indirect, from H to a point near k = (0.53, 0, 0). At their nearest, the two edges' k-points lie 0.27 Å⁻¹ apart. The least direct gap is 3.48 eV, at a point near k = (0.76, 0, 0). Spin–orbit coupling, which is left out, may narrow this gap. In our tests on 266 insulators with bismuth, pooled over methods from PBE and r²SCAN to hybrids and G₀W₀, it took 0.45 eV off the gap in the median, and up to 1.7. Here k is in the reciprocal axes of the conventional cell."]}, "run_times": {"this_calculation": ["The learned potential PET-MAD, first guess at the structure, which DFT may not use (38 atoms): 11 s on 4 vCPUs (AMD EPYC).", "BLYP single point, 2 runs (38 atoms): 27 s (4×4×4 k-mesh) and 67 s (3×3×3 k-mesh, spin-polarised) on 4 vCPUs.", "BLYP relaxation (38 atoms, 3×3×3 k-mesh, 9 steps): 4.0 min on 4 vCPUs (Intel Xeon).", "BLYP single point with band energies, 2 runs (38 atoms, 3×3×3 k-mesh, bands at 23 k-points): 25 to 29 s each on 16 vCPUs (AMD EPYC).", "BLYP single point with band energies (38 atoms, 3×3×3 k-mesh, bands at 7 k-points): 39 s on 4 vCPUs (AMD EPYC).", "Together these used 40 vCPU-minutes."]}}